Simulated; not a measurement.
{"material": "amorphous SiO₂/largely crystalline HfO₂ with an oxide layer of 75% Te and 25% Dy", "family": "dipole layers between amorphous silica and largely crystalline hafnia", "design": {"dopant": "Te", "codopant": "Dy", "share": 25}, "added_cations_1e14_per_cm2": {"Dy": 1.81, "Te": 5.44}, "method": "Learned potentials made this structure. NEP89 quenched the two films, and PET-MAD relaxed them, and then, with every mass set to 25 u, melted the middle of the stack at 5000 K, held it at 3200 K for 4.5 ps, cooled it to 1400 K in 9 ps and then to 100 K, and relaxed it. r²SCAN in our DFT code at 500 eV (PAW, Γ point, dipole correction) then relaxed it for up to 12 steps, towards 0.12 eV/Å. Atoms tagged 0 stayed where the potentials put them, and those tagged 2 moved as one body. The undoped stacks' and crystalline oxides' values were calculated beforehand in our DFT code, with the same PAW files. A threshold shift is the vacuum step of a blank, which is the same stack with a layer of HfO₂, less this stack's. The learned potential is poor for open 4f shells, so it melted Y in place of Dy, and only the DFT relaxation tells the two apart. There Dy is trivalent, with its 4f electrons held in the core, so their levels are left out of the gap.", "check_against_measurements": "This method missed its check: for six elements, differences between mean shifts were 0.32 V off, where 0.25 was allowed and predicting no change gives 0.44. That supports a large change's direction, and not its size. The other quantities are unchecked. Measured with Dy alone, in other stacks: about −0.25 V from a 1 nm cap, of which an unknown share reached the interface (Van Elshocht et al., Journal of Vacuum Science and Technology B 27, 209, 2009). No measured shift was compared for Te.", "limits": "There is no silicon channel, gate metal or fixed charge, and the layer was put at the interface by hand. The potentials have no explicit long-range electrostatics. PET-MAD's energies favour large dipoles more than r²SCAN's do, so it probably exaggerates differences between layers. The slab's free faces can set its gap. The melt's height is fixed by an assumed volume for each oxide, which the added thickness mostly repeats.", "note": "This is one small glass. Its step scatters from glass to glass by 0.6 to 1.2 V, depending on the layer, so only the mean of many is a prediction. A state's shares are as our DFT code divides it among the atoms, and another division would give other shares.", "caution": "Some of these results are doubtful; see the notes after them.", "zero_of_the_shifts": "The blank only adds HfO₂ to HfO₂, which should shift nothing, yet its vacuum step lies 0.26 ± 0.05 V from that of the stack with no layer, for an unknown cause. So the zero of these shifts is unsure by about that much, and those from the blank were mostly more negative than the measured ones.", "threshold_shift_of_all_cells_V": {"mean": -0.775, "standard_error": 0.076, "cells": 127, "mean_from_the_stack_with_no_layer": -0.503}, "r2SCAN": {"vacuum_step_hafnia_less_silica_eV": -1.548, "slab_gap_eV": 3.134, "highest_filled_state_shares": {"O": 0.83, "Si": 0.04, "Hf": 0.0, "Te": 0.12, "Dy": 0.0}, "lowest_empty_state_shares": {"O": 0.45, "Si": 0.0, "Hf": 0.07, "Te": 0.48, "Dy": 0.0}, "threshold_shift_V": 0.13, "largest_force_left_eV_per_angstrom": 0.774, "dopants": {"Dy": {"effective_coordination_number": 5.84, "oxygen_bond_angstrom": 2.259, "share_of_its_oxygens_on_Si": 0.17, "share_of_its_oxygens_on_Hf": 0.58}, "Te": {"effective_coordination_number": 3.38, "oxygen_bond_angstrom": 1.936, "share_of_its_oxygens_on_Si": 0.48, "share_of_its_oxygens_on_Hf": 0.33}}, "Si_O_Si_bridges": 41, "oxygens_on_one_Si": 14, "O_O_bonds": 0}, "structure_from_the_learned_potentials": {"cell_angstrom": [10.5, 10.5, 30.0], "elements": "O O O O O O Si O O O O O Si Si O O Si O O Si O O Si Si O O O Si O Si Si O O O O O Si O O O Si O O Si Si Si O Si Si Si Si Si O O Si Si O O O O O Si O O Si O O O O O O O Hf O Hf Hf O Hf Hf Hf O Hf O O O O O O O Hf Hf O Hf Hf O O O O Hf O O O Hf O O O O Hf O O O O O Hf O O O Hf Hf Hf O Hf O O O Hf Hf O O O O O O O O O O Hf Hf O O O Hf O O Te Te O O Te O O O O O O O O Te Te O O Dy O O Dy Te", "tags": "11011101000011110100001111110101011001101010001011111001111110011000000121112121222212212121211121221121211211122111211112222122112212222121112211111111111111111111111", "positions_angstrom": [[7.84, 4.958, 11.076], [3.973, 9.029, 12.948], [5.738, 10.232, 6.505], [1.682, 4.022, 17.371], [8.136, 5.514, 13.807], [4.264, 0.543, 11.233], [6.43, 6.566, 7.733], [2.076, 7.628, 12.055], [1.25, 0.537, 7.618], [0.655, 1.933, 5.498], [3.642, 8.702, 6.943], [6.142, 5.999, 9.255], [4.277, 0.671, 15.666], [5.176, 6.882, 10.214], [10.04, 1.311, 9.295], [8.241, 9.812, 11.085], [0.728, 7.141, 8.134], [2.222, 1.64, 9.725], [9.621, 7.134, 5.588], [8.644, 1.46, 8.472], [10.139, 5.967, 7.892], [3.02, 0.403, 5.825], [4.669, 4.338, 11.956], [9.921, 2.563, 11.978], [4.76, 5.929, 11.433], [8.311, 2.616, 11.893], [0.16, 9.117, 11.216], [2.164, 6.072, 15.357], [0.461, 9.756, 5.392], [7.072, 8.797, 11.615], [0.999, 1.764, 8.655], [3.135, 3.864, 11.861], [2.16, 6.698, 7.482], [1.052, 7.279, 9.698], [5.768, 3.416, 11.089], [4.944, 6.432, 7.019], [1.363, 0.512, 6.002], [7.747, 2.594, 9.378], [7.797, 7.447, 12.133], [7.773, 0.113, 8.246], [3.312, 0.41, 9.869], [8.379, 9.39, 6.076], [4.858, 5.668, 17.121], [7.14, 9.61, 7.133], [4.124, 10.233, 6.882], [3.674, 7.267, 7.654], [4.686, 0.755, 14.055], [10.28, 2.947, 6.482], [1.495, 8.411, 10.738], [9.602, 10.043, 11.931], [2.583, 8.415, 13.383], [7.374, 3.404, 10.784], [3.316, 4.922, 15.141], [0.056, 8.493, 7.539], [9.87, 8.713, 6.086], [4.791, 10.389, 12.671], [10.282, 1.003, 12.06], [5.493, 0.54, 16.772], [3.65, 1.619, 18.938], [3.629, 2.152, 15.983], [0.277, 3.492, 10.889], [9.252, 5.818, 6.535], [8.962, 2.128, 7.02], [5.91, 8.281, 10.615], [8.412, 5.921, 12.273], [9.746, 4.379, 5.892], [3.961, 7.389, 9.249], [6.796, 8.162, 7.796], [7.65, 5.815, 6.941], [4.055, 0.388, 8.376], [0.745, 3.134, 7.798], [2.486, 9.525, 10.118], [5.18, 6.561, 23.078], [5.136, 9.367, 20.598], [5.249, 0.269, 19.057], [8.872, 5.655, 19.272], [5.18, 2.677, 24.551], [6.901, 8.149, 20.437], [3.43, 3.973, 24.181], [3.619, 8.22, 17.052], [1.68, 2.678, 24.553], [6.932, 9.224, 24.178], [10.43, 0.195, 22.792], [6.93, 2.724, 22.596], [2.09, 6.68, 16.872], [5.183, 7.93, 24.549], [5.18, 10.37, 24.603], [0.086, 8.078, 15.471], [3.428, 2.723, 22.596], [1.714, 5.68, 18.767], [3.43, 9.224, 24.178], [7.93, 7.646, 16.183], [6.928, 3.974, 24.181], [10.225, 2.82, 20.491], [3.491, 9.516, 18.59], [8.425, 10.3, 16.91], [3.43, 0.196, 22.789], [0.112, 3.331, 13.284], [8.678, 6.56, 23.079], [10.434, 7.974, 22.592], [10.442, 9.56, 18.8], [10.413, 6.882, 18.774], [10.431, 9.221, 24.18], [8.624, 4.792, 17.215], [3.432, 5.446, 22.792], [10.075, 1.663, 18.918], [1.658, 1.976, 20.798], [1.68, 6.56, 23.076], [5.225, 1.496, 20.916], [8.678, 9.271, 20.606], [8.473, 4.039, 20.41], [8.681, 7.929, 24.55], [8.68, 10.37, 24.608], [6.89, 2.791, 20.485], [2.856, 7.391, 14.62], [0.254, 4.53, 19.602], [10.431, 2.721, 22.599], [8.683, 0.081, 19.014], [0.025, 8.255, 20.392], [3.595, 2.851, 20.489], [1.552, 9.629, 13.733], [5.182, 1.31, 23.078], [3.432, 7.973, 22.594], [1.68, 5.119, 24.604], [5.18, 5.12, 24.605], [5.115, 5.558, 19.187], [1.68, 1.31, 23.08], [8.682, 2.679, 24.553], [5.132, 6.827, 20.909], [5.316, 4.074, 20.675], [8.677, 5.12, 24.607], [6.929, 5.446, 22.791], [6.987, 6.545, 19.123], [6.934, 7.974, 22.593], [1.68, 7.928, 24.547], [6.933, 0.198, 22.79], [1.681, 10.369, 24.606], [3.393, 8.273, 20.503], [10.429, 3.974, 24.182], [6.991, 1.471, 18.929], [3.198, 4.556, 19.534], [8.801, 6.796, 20.939], [8.682, 1.311, 23.082], [10.428, 5.446, 22.793], [6.454, 3.909, 18.556], [1.804, 2.771, 15.979], [1.09, 4.717, 12.238], [10.039, 5.967, 12.077], [1.738, 9.425, 20.648], [7.034, 9.278, 16.038], [8.606, 1.521, 20.993], [6.877, 9.432, 18.836], [5.509, 8.305, 16.779], [1.693, 6.814, 20.784], [3.517, 7.023, 18.878], [3.32, 9.866, 15.898], [9.294, 9.596, 13.5], [0.815, 5.517, 14.745], [5.247, 5.363, 15.173], [0.064, 9.822, 14.959], [5.238, 4.334, 13.482], [1.228, 1.206, 16.811], [9.293, 6.211, 15.438], [6.288, 3.77, 15.692], [6.314, 9.826, 12.629], [1.613, 0.516, 18.919], [7.437, 3.246, 17.104]]}, "structure_after_r2SCAN": {"cell_angstrom": [10.5, 10.5, 30.0], "elements": "O O O O O O Si O O O O O Si Si O O Si O O Si O O Si Si O O O Si O Si Si O O O O O Si O O O Si O O Si Si Si O Si Si Si Si Si O O Si Si O O O O O Si O O Si O O O O O O O Hf O Hf Hf O Hf Hf Hf O Hf O O O O O O O Hf Hf O Hf Hf O O O O Hf O O O Hf O O O O Hf O O O O O Hf O O O Hf Hf Hf O Hf O O O Hf Hf O O O O O O O O O O Hf Hf O O O Hf O O Te Te O O Te O O O O O O O O Te Te O O Dy O O Dy Te", "tags": "11011101000011110100001111110101011001101010001011111001111110011000000121112121222212212121211121221121211211122111211112222122112212222121112211111111111111111111111", "positions_angstrom": [[7.812, 4.946, 11.023], [3.934, 9.197, 12.777], [5.738, 10.232, 6.505], [1.845, 3.991, 16.999], [8.255, 5.608, 13.707], [4.376, 0.64, 11.1], [6.43, 6.566, 7.733], [1.988, 7.756, 12.032], [1.25, 0.537, 7.618], [0.655, 1.933, 5.498], [3.642, 8.702, 6.943], [6.142, 5.999, 9.255], [4.395, 0.763, 15.421], [5.158, 6.858, 10.219], [10.041, 1.286, 9.282], [8.206, 9.828, 10.975], [0.728, 7.141, 8.134], [2.224, 1.664, 9.718], [9.621, 7.134, 5.588], [8.644, 1.46, 8.472], [10.139, 5.967, 7.892], [3.02, 0.403, 5.825], [4.668, 4.27, 11.908], [9.849, 2.597, 11.922], [4.744, 5.884, 11.433], [8.233, 2.628, 11.88], [0.152, 9.29, 11.01], [2.34, 6.13, 14.966], [0.461, 9.756, 5.392], [7.067, 8.804, 11.536], [0.999, 1.764, 8.655], [3.159, 3.768, 11.924], [2.16, 6.698, 7.482], [1.06, 7.305, 9.688], [5.728, 3.409, 10.958], [4.944, 6.432, 7.019], [1.363, 0.512, 6.002], [7.751, 2.592, 9.348], [7.804, 7.451, 12.002], [7.773, 0.113, 8.246], [3.33, 0.448, 9.841], [8.379, 9.39, 6.076], [5.125, 4.834, 16.866], [7.14, 9.61, 7.133], [4.124, 10.233, 6.882], [3.674, 7.267, 7.654], [4.811, 0.912, 13.845], [10.28, 2.947, 6.482], [1.476, 8.492, 10.675], [9.558, 10.067, 11.834], [2.542, 8.645, 13.268], [7.338, 3.4, 10.732], [3.552, 5.103, 14.801], [0.056, 8.493, 7.539], [9.87, 8.713, 6.086], [4.866, 10.47, 12.524], [10.173, 1.038, 12.113], [5.552, 0.475, 16.53], [3.758, 1.558, 18.548], [3.805, 2.259, 15.78], [0.158, 3.453, 10.764], [9.252, 5.818, 6.535], [8.962, 2.128, 7.02], [5.862, 8.274, 10.603], [8.43, 5.948, 12.15], [9.746, 4.379, 5.892], [3.961, 7.389, 9.249], [6.796, 8.162, 7.796], [7.65, 5.815, 6.941], [4.055, 0.388, 8.376], [0.745, 3.134, 7.798], [2.54, 9.553, 10.094], [5.299, 6.446, 22.668], [5.339, 9.234, 20.106], [5.319, 0.229, 18.657], [8.926, 5.419, 18.951], [5.298, 2.562, 24.141], [6.992, 7.976, 20.02], [3.548, 3.858, 23.771], [3.445, 8.281, 16.614], [1.799, 2.563, 24.143], [7.05, 9.109, 23.768], [10.549, 0.079, 22.382], [7.048, 2.608, 22.186], [2.062, 6.602, 16.512], [5.301, 7.814, 24.139], [5.298, 10.254, 24.193], [0.155, 8.332, 15.336], [3.546, 2.607, 22.186], [1.77, 5.582, 18.388], [3.548, 9.108, 23.768], [7.978, 7.36, 16.248], [7.046, 3.858, 23.771], [10.364, 2.712, 20.125], [3.535, 9.466, 18.286], [8.702, 10.171, 16.451], [3.548, 0.08, 22.379], [0.072, 3.454, 13.155], [8.796, 6.444, 22.669], [10.552, 7.859, 22.182], [10.606, 9.475, 18.431], [10.457, 6.752, 18.424], [10.549, 9.106, 23.77], [9.23, 4.723, 16.736], [3.55, 5.331, 22.382], [10.147, 1.601, 18.492], [1.783, 1.858, 20.397], [1.798, 6.444, 22.666], [5.358, 1.412, 20.525], [8.667, 9.146, 20.035], [8.682, 3.965, 20.368], [8.799, 7.813, 24.14], [8.798, 10.255, 24.198], [7.131, 2.646, 20.072], [2.892, 7.615, 14.49], [0.331, 4.388, 19.187], [10.549, 2.606, 22.189], [8.852, -0.008, 18.503], [0.107, 8.134, 19.978], [3.728, 2.77, 20.096], [1.515, 9.843, 13.596], [5.3, 1.195, 22.668], [3.55, 7.858, 22.184], [1.798, 5.004, 24.194], [5.298, 5.004, 24.195], [5.174, 5.455, 18.75], [1.798, 1.194, 22.67], [8.8, 2.564, 24.144], [5.208, 6.711, 20.526], [5.521, 3.902, 19.996], [8.795, 5.004, 24.197], [7.047, 5.33, 22.381], [7.046, 6.388, 18.754], [7.052, 7.859, 22.183], [1.798, 7.813, 24.138], [7.051, 0.082, 22.381], [1.799, 10.254, 24.196], [3.498, 8.156, 20.077], [10.547, 3.858, 23.773], [7.11, 1.254, 18.585], [3.237, 4.512, 19.294], [8.879, 6.695, 20.536], [8.8, 1.196, 22.672], [10.546, 5.331, 22.383], [7.424, 3.845, 18.214], [1.985, 2.779, 15.614], [1.046, 4.764, 12.007], [10.036, 6.012, 11.861], [1.841, 9.299, 20.286], [7.03, 8.935, 16.12], [8.775, 1.379, 20.591], [6.906, 9.191, 18.055], [5.263, 7.839, 16.344], [1.8, 6.72, 20.368], [3.621, 6.913, 18.411], [3.37, 10.018, 15.616], [9.281, 9.5, 13.364], [1.032, 5.608, 14.246], [5.56, 5.143, 15.014], [-0.04, 10.049, 14.814], [5.421, 4.157, 13.372], [1.356, 1.26, 16.476], [9.593, 6.389, 15.176], [6.922, 3.616, 15.329], [6.346, 9.808, 12.591], [1.736, 0.446, 18.562], [8.154, 3.149, 16.621]]}, "notes_on_the_results": {"known_limit": "Where our DFT code holds a lanthanide's 4f shell in the core, it uses pslibrary's PAW files with an added f projector. That projector was set by agreement with VASP, so a repeat in VASP isn't wholly independent. "}, "run_times": ["melt and quench of 2 cells with the learned potential PET-MAD, 64 runs (167 atoms): 2,079 to 9,464 s each on 4 vCPUs (AMD EPYC, Intel Xeon).", "r²SCAN relaxation in our DFT code, 127 runs (167 atoms): 166 to 764 s each on 16 vCPUs (AMD EPYC, Intel Xeon).", "HSE06 single point in our DFT code, 4 runs (167 atoms): 463 to 773 s each on 16 vCPUs (AMD EPYC)."]}